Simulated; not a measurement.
{"series": "Permittivity and gap: perovskite SrTiO₃ with 4 Na for Sr in 8 formula units, made neutral, with its cations in a quasi-random order, stress-free", "what_changes": "what makes it neutral", "about": "These values are gathered from the members' own records, and the series may have further members that aren't given here. A pair of members is compared in the methods that have both. The methods disagree on it if two put it in opposite orders, each by more than any stated margin, and it's otherwise too close to tell if one is within that margin. Signs are counted likewise. A percentage is null where the mean size is within the margin. Agreement between methods doesn't show that they're right.", "quantities": [{"quantity": "1000 over the mean static permittivity", "methods_and_checks": ["DFT in VASP at 0 K, in small ordered cells, from structures that the learned potential PET-MAD proposed. Each functional has its own relaxations. A ferroelectric cell's permittivity is that of one frozen domain. So a dopant or strain that makes it more polar can lower it here, and yet raise it at room temperature, by bringing the Curie point nearer. No such permittivity has a check against measurements. Of the checks against measurements that bear on such cells, r²SCAN+rVV10 passed 2 and missed 3, as the members' records say. It missed the check of changes with doping and alloying. A doped cell is one arrangement in one shape of cell, either of which can decide the sign of a change. Undoped SrTiO₃ is slightly ferroelectric here in r²SCAN+rVV10 and PBEsol, but not in the LDA, so a change that undoes this can raise its permittivity. The real crystal isn't polar even when cold, because of its ions' quantum motion, which is left out here."], "members": [{"member": "4 Nb for Ti", "note": "As the cell repeats, its added Na and Nb atoms form an endless network of sites under 4 Å apart. Its own record lists a doubt."}, {"member": "4 Ta for Ti", "note": "As the cell repeats, its added Na and Ta atoms form an endless network of sites under 4 Å apart. Its own record lists a doubt."}]}, {"quantity": "the permittivity between fields of ±1 MV/cm along the most polarisable axis", "methods_and_checks": ["DFT in VASP at 0 K, in small ordered cells, from structures that the learned potential PET-MAD proposed. Each functional has its own relaxations. Of the checks against measurements that bear on such cells, r²SCAN+rVV10 passed none and missed 1, as the members' records say. A doped cell is one arrangement in one shape of cell, either of which can decide the sign of a change."], "members": [{"member": "4 Nb for Ti", "note": "As the cell repeats, its added Na and Nb atoms form an endless network of sites under 4 Å apart. Its own record lists a doubt."}, {"member": "4 Ta for Ti", "note": "As the cell repeats, its added Na and Ta atoms form an endless network of sites under 4 Å apart. Its own record lists a doubt."}]}, {"quantity": "the gap, in eV", "methods_and_checks": ["DFT in VASP at 0 K, in small ordered cells, from structures that the learned potential PET-MAD proposed. Each functional has its own relaxations, but for the hybrids and any G₀W₀, which are on the r²SCAN+rVV10 structures. Of the checks against measurements that bear on such cells, HSE06 passed 1 and missed none, as the members' records say. A doped cell is one arrangement in one shape of cell, either of which can decide the sign of a change."], "members": [{"member": "4 Nb for Ti", "note": "As the cell repeats, its added Na and Nb atoms form an endless network of sites under 4 Å apart. Its own record lists a doubt.", "r²SCAN+rVV10": 2.32, "PBEsol": 1.93, "LDA": 1.89, "HSE06": 3.33, "dielectric-dependent hybrid": 3.43}, {"member": "4 Ta for Ti", "note": "As the cell repeats, its added Na and Ta atoms form an endless network of sites under 4 Å apart. Its own record lists a doubt.", "r²SCAN+rVV10": 2.62, "PBEsol": 2.18, "LDA": 2.17, "HSE06": 3.7, "dielectric-dependent hybrid": 3.84}], "agreement": {"margin": 0.02, "all methods": {"on_each_member's_sign": {"agree": 2, "disagree": 0}, "on_each_pair's_order": {"agree": 1, "disagree": 0}}, "PBEsol against r²SCAN+rVV10": {"on_each_member's_sign": {"agree": 2, "disagree": 0}, "on_each_pair's_order": {"agree": 1, "disagree": 0}, "mean_difference": -0.415, "mean_absolute_difference_as_percent_of_the_mean_size": 16.8, "mean_absolute_difference_in_changes_between_members_as_percent_of_their_mean_size": 16.7}, "LDA against r²SCAN+rVV10": {"on_each_member's_sign": {"agree": 2, "disagree": 0}, "on_each_pair's_order": {"agree": 1, "disagree": 0}, "mean_difference": -0.44, "mean_absolute_difference_as_percent_of_the_mean_size": 17.8, "mean_absolute_difference_in_changes_between_members_as_percent_of_their_mean_size": 6.7}, "HSE06 against r²SCAN+rVV10": {"on_each_member's_sign": {"agree": 2, "disagree": 0}, "on_each_pair's_order": {"agree": 1, "disagree": 0}, "mean_difference": 1.05, "mean_absolute_difference_as_percent_of_the_mean_size": 42.3, "mean_absolute_difference_in_changes_between_members_as_percent_of_their_mean_size": 23.3}, "dielectric-dependent hybrid against r²SCAN+rVV10": {"on_each_member's_sign": {"agree": 2, "disagree": 0}, "on_each_pair's_order": {"agree": 1, "disagree": 0}, "mean_difference": 1.17, "mean_absolute_difference_as_percent_of_the_mean_size": 47.2, "mean_absolute_difference_in_changes_between_members_as_percent_of_their_mean_size": 36.7}}}]}